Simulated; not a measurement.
{"formula": "SrAg2Al2", "space_group": "I4/mmm", "property": "electric field gradients and quadrupole couplings", "method": {"name": "r²SCAN", "program": "dft", "known_error": "In our tests on 74 crystals, 83 quadrupole couplings of various elements lay typically 10% from the measured ones, and within 25% four times in five, though small ones can be far off."}, "notes": ["The gradients are for atoms at rest. Vzz is the tensor's principal value of largest size. A coupling is the size of eQVzz/h, for the isotope's tabulated quadrupole moment Q (Stone, IAEA, INDC(NDS)-0833, 2021)."], "caution": "Some of these results are doubtful; see the notes after them.", "values": {"sites": {"Sr": {"Vzz_1e21_V_per_m2": 2.41, "asymmetry": 0.0, "isotope": "87Sr", "quadrupole_coupling_size_MHz": 17.8, "highest_NQR_line_MHz": 2.96}, "Ag": {"Vzz_1e21_V_per_m2": null}, "Al": {"Vzz_1e21_V_per_m2": -0.78, "asymmetry": 0.0, "Vzz_axis": "along c", "isotope": "27Al", "quadrupole_coupling_size_MHz": 2.76, "highest_NQR_line_MHz": 0.829}}}, "structure": {"cell": {"a": 4.366, "c": 11.599}, "sites": [["Sr", "2a", 0, 0, 0], ["Ag", "4e", 0, 0, 0.3772], ["Al", "4d", 0, 0.5, 0.25]], "relaxed_in": "r²SCAN", "starting_structure": "a calculated one from the Open Quantum Materials Database"}, "ground_state": {"method": "r²SCAN", "program": "dft", "energy_above_hull_meV_per_atom": 49, "magnetic_order": "none"}, "notes_on_the_results": {"notes": ["In 10²¹ V/m², Vzz comes out as −0.21 (asymmetry 0.00) at Ag. That isn't given as a value, since it changes much with the k-points.", "At Al, a coarser mesh of k-points changes the gradient by 10%.", "By Löwdin's projections, Al's p orbital along the axis of Vzz holds 0.90 electrons, and the two across it 0.74 each on average. These counts move charge from anions to cations, so they compare only between sites with like neighbours, and to about 0.03 electron. In our tests an imbalance of under 0.2 electron followed the gradient poorly.", "At Sr, a coarser mesh of k-points may change the gradient by up to a quarter, or by 0.04 × 10²¹ V/m² where it is small."]}, "run_times": {"this_property": ["r²SCAN single point with electric field gradients (5 atoms, 4,000 k-points): 11 s on 16 vCPUs (Intel Xeon).", "r²SCAN single point with electric field gradients (5 atoms, 1,728 k-points): 18 s on 4 vCPUs (Intel Xeon).", "r²SCAN single point (5 atoms, 864 k-points): 8 s on 4 vCPUs (AMD EPYC).", "Together these used 4.7 vCPU-minutes."]}}